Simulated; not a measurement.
{"formula": "Sc5AuZn4", "space_group": "P4/mmm", "property": "orbital make-up of the electronic states", "method": {"name": "r²SCAN, with Löwdin's projections of the states", "program": "our DFT code", "known_error": "In our tests on 61 crystals, our DFT code and VASP agreed within 0.05 eV on a centre and 1 point on a share nine times in ten, but another choice of orbitals often changes a share by 10 to 60% of itself, and typically moves a centre by 0.1 eV, or by 0.3 for an early metal's d and 0.7 for a metal's p."}, "notes": ["Our DFT code projects the states on free atoms' orbitals, made orthogonal by Löwdin's method, and our own script averages over energy, so counts and shares are approximate.", "A shell's centre is the mean energy of the middle 80% of its filled states, over all its element's atoms, and its marks are the means around their 10% and 90% points. Its count includes its share of the bonds, so a formally empty shell has one too.", "In our tests against measurement (in arXiv:1505.05245 and arXiv:2007.11150), r²SCAN put the d states of Zn and Cd 1.6 to 3.2 eV too high.", "Energies are from the Fermi level, and states are counted down to −12 eV, or −17 for Sc 3d and Zn 3d. A shell may have gaps between its marks, so its centre is a mean and needn't be a level. Weight in a distant band can pull a mark far out, and the centre too.", "Densities of states are of both spins, and are converged to about 5%, except beside narrow peaks and in dips. Those at the Fermi level are averaged over about 0.1 eV, so beside a steep edge they take in its tail.", "The rest of the states lies in shells that aren't named, such as most elements' outer s, or in no orbital, as between the atoms. Most metals' empty p shells aren't projected on, so their neighbours' counts and shares take in part of that weight.", "The d shell of Sc is wide enough to take in part of the neighbours' states, so its weight in the filled states and at the Fermi level can be too high.", "These states are calculated without spin–orbit coupling, which would split Au 5d."], "structure": {"cell": {"a": 3.35, "c": 16.61}, "sites": [["Sc", "1a", 0, 0, 0], ["Sc", "2g", 0, 0, 0.1992], ["Sc", "2g", 0, 0, 0.398], ["Au", "1d", 0.5, 0.5, 0.5], ["Zn", "2h", 0.5, 0.5, 0.1002], ["Zn", "2h", 0.5, 0.5, 0.2962]], "relaxed_in": "r²SCAN", "starting_structure": "a calculated one from the Alexandria database"}, "values": {"filled_shells": {"Sc 3d": {"electrons_per_atom": 2.1, "centre_eV": -1.72, "lower_mark_eV": -5.1, "upper_mark_eV": -0.2}, "Au 5d": {"electrons_per_atom": 9.6, "centre_eV": -5.25, "lower_mark_eV": -5.9, "upper_mark_eV": -4.2}, "Zn 3d": {"electrons_per_atom": 9.9, "centre_eV": -7.26, "lower_mark_eV": -7.4, "upper_mark_eV": -7.1}}, "states_at_the_fermi_level_per_eV_per_atom": 0.71, "mean_states_per_eV_per_atom_in_ranges_from_the_fermi_level": {"−1.5 to 0 eV": 0.64, "−0.3 to 0 eV": 0.64, "0 to 0.3 eV": 0.77, "0 to 1.5 eV": 0.88}, "shares_at_the_fermi_level_percent": {"Sc 3d": 77, "Zn 3d": 1, "Au 5d": 1, "the rest": 21}, "states_at_the_fermi_level_per_eV_per_atom_of_its_element": {"Sc 3d": 1.08, "Au 5d": 0.076, "Zn 3d": 0.02}}, "ground_state": {"method": "r²SCAN", "program": "our DFT code", "energy_above_hull_meV_per_atom": 3, "magnetic_order": "none"}, "notes_on_the_results": {"notes": ["Within 1.5 eV of the Fermi level the density of states, per eV and atom and averaged over about 0.1 eV, is highest (1.38) at +1.25 eV. Within 1.5 eV of the Fermi level it is lowest (0.46) at +0.80 eV."]}, "run_times": {"this_property": ["Our DFT code, r²SCAN single point with density of states (10 atoms, 363 k-points, 1,600-point k-mesh for the density of states): 16 s on 16 vCPUs (AMD EPYC)."]}}